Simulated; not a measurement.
{"formula": "Ca3ZnAl3", "space_group": "C2/m", "property": "electric field gradients and quadrupole couplings", "method": {"name": "r²SCAN", "program": "dft", "known_error": "In our tests on 74 crystals, 83 quadrupole couplings of various elements lay typically 10% from the measured ones, and within 25% four times in five, though small ones can be far off."}, "notes": ["The gradients are for atoms at rest. Vzz is the tensor's principal value of largest size. A coupling is the size of eQVzz/h, for the isotope's tabulated quadrupole moment Q (Stone, IAEA, INDC(NDS)-0833, 2021). A site's number counts its element's sites in the structure's order."], "caution": "Some of these results are doubtful; see the notes after them.", "values": {"sites": {"Ca1": {"Vzz_1e21_V_per_m2": 1.19, "asymmetry": 0.22, "isotope": "43Ca", "quadrupole_coupling_size_MHz": 1.17, "highest_NQR_line_MHz": 0.25}, "Ca2": {"Vzz_1e21_V_per_m2": -0.56, "asymmetry": 0.61, "isotope": "43Ca", "quadrupole_coupling_size_MHz": 0.552, "highest_NQR_line_MHz": 0.114}, "Ca3": {"Vzz_1e21_V_per_m2": 0.83, "asymmetry": 0.88, "isotope": "43Ca", "quadrupole_coupling_size_MHz": 0.819, "highest_NQR_line_MHz": 0.161}, "Zn": {"Vzz_1e21_V_per_m2": 3.79, "asymmetry": 0.18, "isotope": "67Zn", "quadrupole_coupling_size_MHz": 11.2, "highest_NQR_line_MHz": 3.33}, "Al1": {"Vzz_1e21_V_per_m2": 1.62, "asymmetry": 0.73, "Vzz_axis": "towards a neighbouring Zn", "isotope": "27Al", "quadrupole_coupling_size_MHz": 5.75, "highest_NQR_line_MHz": 1.59}, "Al2": {"Vzz_1e21_V_per_m2": -1.04, "asymmetry": 0.61, "Vzz_axis": "at 31° to its shortest bond (to Al)", "isotope": "27Al", "quadrupole_coupling_size_MHz": 3.67, "highest_NQR_line_MHz": 1.04}, "Al3": {"Vzz_1e21_V_per_m2": 0.94, "asymmetry": 0.37, "Vzz_axis": "along b", "isotope": "27Al", "quadrupole_coupling_size_MHz": 3.34, "highest_NQR_line_MHz": 0.977}}}, "structure": {"cell": {"a": 11.124, "b": 4.536, "c": 15.047, "beta": 110.51}, "sites": [["Ca", "4i", 0.0369, 0, 0.3856], ["Ca", "4i", 0.106, 0, 0.9213], ["Ca", "4i", 0.2508, 0, 0.2307], ["Zn", "4i", 0.2522, 0, 0.6028], ["Al", "4i", 0.3644, 0, 0.4594], ["Al", "4i", 0.3995, 0, 0.9218], ["Al", "4i", 0.4516, 0, 0.7629]], "relaxed_in": "r²SCAN", "starting_structure": "a calculated one from the Alexandria database"}, "ground_state": {"method": "r²SCAN", "program": "dft", "energy_above_hull_meV_per_atom": 47, "magnetic_order": "none"}, "notes_on_the_results": {"notes": ["By Löwdin's projections, Al1's p orbital along the axis of Vzz holds 0.88 electrons, and the two across it 0.96 each on average; Al2's p orbital along the axis of Vzz holds 0.81 electrons, and the two across it 0.92 each on average; Al3's p orbital along the axis of Vzz holds 0.91 electrons, and the two across it 0.93 each on average. These counts move charge from anions to cations, so they compare only between sites with like neighbours, and to about 0.03 electron. In our tests an imbalance of under 0.2 electron followed the gradient poorly.", "At Ca1, Ca2, Ca3 and Zn, a coarser mesh of k-points may change the gradient by up to a quarter, or by 0.04 × 10²¹ V/m² where it is small.", "Where the asymmetry is near 1, Vzz's sign and axis say little."]}, "run_times": {"this_property": ["r²SCAN single point with electric field gradients, 2 runs (14 atoms): 10 s (288 k-points) and 17 s (576 k-points) on 16 vCPUs (AMD EPYC).", "r²SCAN single point (14 atoms, 288 k-points): 18 s on 16 vCPUs (AMD EPYC).", "Together these used 12 vCPU-minutes."]}}